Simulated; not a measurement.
{"formula": "BaTiV2O8", "space_group": "P-3m1", "property": "surface energy and band edges", "of": {"face": "(0 0 0 1)", "termination": "half a plane of Ba, with O at 0.21 Å beneath it as cut"}, "method": {"name": "r²SCAN on a slab, with HSE06 for the band edges that are marked so", "program": "dft", "known_error": "In our tests on ten faces, ionisation energies were on average 0.4 eV off in HSE06 and 0.8 in r²SCAN, and up to 1.1 and 1.7 too low (MgO), and seven faces' affinities 0.3 and 0.4 eV off on average, and up to 0.9 and 1.2; the surface energy is untested."}, "notes": ["The cut leaves half of one plane on each side, and a face that ends in a whole plane can have very different values.", "The cut breaks 22.9 Ba–O (2.82 to 3.19 Å) bonds per nm², for the two new faces together.", "The slab is bare and stoichiometric. A learned potential (PET-OMat) chose its cut and starting positions, from which r²SCAN relaxed it, with its middle held. A reconstruction may have been missed.", "The remaining notes are on the crystal's structure and ground state.", "In our tests on thirteen oxides of pentavalent V, the gap in r²SCAN was from 13% narrower than the measured one to 30% wider, and more often wider."], "structure": {"cell": {"a": 5.505, "c": 7.115}, "sites": [["Ba", "1a", 0, 0, 0], ["Ti", "1b", 0, 0, 0.5], ["V", "2d", "1/3", "2/3", 0.2603], ["O", "2d", "1/3", "2/3", 0.029], ["O", "6i", 0.1607, 0.8393, 0.3331]], "relaxed_in": "r²SCAN", "starting_structure": "a calculated one, made by putting other elements into a structure from the Materials Project or the Crystallography Open Database and relaxing it with the learned potential PET-OMat", "slab": {"atoms": 72, "thickness_A": 21.3, "surface_cell": {"a": 5.51, "b": 9.54, "gamma": 90.0}}}, "values": {"surface_energy_J_per_m2": 0.56, "ionisation_energy_eV": 5.65, "electron_affinity_eV": 2.98, "ionisation_energy_hse06_eV": 6.34, "electron_affinity_hse06_eV": 2.58, "gap_at_face_eV": 2.67, "tensile_surface_stress_averaged_over_directions_N_per_m": 0.2, "outer_atoms_move_out_from_slab_middle_A": {"Ba": -0.29}}, "ground_state": {"method": "r²SCAN", "program": "dft", "energy_above_hull_meV_per_atom": 0, "magnetic_order": "none"}, "run_times": {"this_property": ["The learned potential PET-OMat, first guess at the structure, which DFT may not use (12 atoms): 10 s on 4 vCPUs (Intel Xeon).", "The learned potential PET-OMat, screening and relaxations of candidate slabs, 3 runs (at most 128 atoms): from 3.9 min (1 face) to 15 min (12 faces) on 16 vCPUs (AMD EPYC), summing to 23 min.", "r²SCAN relaxation in a fixed cell, 6 runs (cell with vacuum): from 31 s (48 atoms, 6 k-points, 7 steps) to 2.2 min (120 atoms, 4 k-points, 14 steps) on 16 vCPUs (AMD EPYC), summing to 5.5 min.", "r²SCAN single point, 8 runs (cell with vacuum): from 14 s (48 atoms, 6 k-points) to 61 s (120 atoms, 6 k-points) on 16 vCPUs (AMD EPYC), summing to 3.8 min.", "r²SCAN single point, 3 runs: from 9 s (12 atoms, 72 k-points) to 19 s (24 atoms, 48 k-points) on 4 vCPUs (AMD EPYC), summing to 45 s.", "r²SCAN single point with band energies, 3 runs (cell with vacuum): from 58 s (72 atoms, 12 k-points, bands at 18 k-points) to 2.3 min (120 atoms, 6 k-points, bands at 17 k-points) on 16 vCPUs (AMD EPYC), summing to 4.4 min.", "r²SCAN single point with band energies, 2 runs (12 atoms, bands at 1 k-point): 6 s (36 k-points) and 7 s (4×4×4 k-mesh) on 4 vCPUs (AMD EPYC).", "HSE06 single point, 3 runs: from 14 s (12 atoms, 4×4×4 k-mesh) to 1.7 min (48 atoms, 6 k-points, cell with vacuum) on 16 vCPUs (AMD EPYC), summing to 3.6 min.", "Together these used 11 vCPU-hours.", "These runs were for 3 cuts of its faces together."]}}